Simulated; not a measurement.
{"formula": "MgRh2Ga4", "space_group": "P4_2/mnm", "property": "Bader charges", "method": {"name": "r²SCAN, with Bader's analysis of the density", "program": "our DFT code", "known_error": "In our tests on over 100 crystals, our DFT code's and VASP's mean charges of an element differed by 0.01 e in the median, and by about 0.3 e at most, in perchlorates, where our DFT code's match a calculation with all the electrons."}, "notes": ["A Bader charge is not an oxidation state: in a salt it's usually smaller, and in an alloy it also counts how the atoms share the space.", "Our own script averages the atoms' charges, and gives any maximum of the density on a bond between two like atoms of a non-metal or metalloid to those atoms.", "Electrons between the atoms, as in an electride, count as an atom's unless the density has a maximum there."], "values": {"mean_charges_e": {"Mg": 1.57, "Rh": -1.25, "Ga": 0.23}, "mean_basin_volumes_Å3": {"Mg": 6.2, "Rh": 21.2, "Ga": 15.8}}, "structure": {"cell": {"a": 8.71, "c": 2.944}, "sites": [["Mg", "2a", 0, 0, 0], ["Rh", "4f", 0.3079, 0.3079, 0], ["Ga", "8i", 0.1934, 0.5695, 0]], "relaxed_in": "r²SCAN", "starting_structure": "a calculated one from the Alexandria database"}, "ground_state": {"method": "r²SCAN", "program": "our DFT code", "energy_above_hull_meV_per_atom": 93, "magnetic_order": "none"}, "run_times": {"this_property": ["Our DFT code, r²SCAN single point with Bader charges (14 atoms, 384 k-points): 88 s on 4 vCPUs (Intel Xeon)."]}}